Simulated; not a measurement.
{"formula": "KTlO2", "space_group": "R-3m", "property": "point defect", "of": {"defect": "interstitial H"}, "method": {"name": "r²SCAN supercell at one k-point, searched from several starting structures in PBEsol, corrected for its size, and set against HSE06's band edges", "program": "VASP 6.6.1, with our DFT code for the band edges and the permittivity, and pydefect 0.10.1 for the correction", "known_error": "Hydrogen's levels were 0.07 eV from measured ones on average in eight semiconductors; formation energies were 0.5 eV off for Schottky and Frenkel pairs, nearly all in halides, and a like calculation of neutral oxygen vacancies was 0.8 eV off."}, "notes": ["Charges from +1 to −1 were calculated, in a supercell of 64 atoms whose images lie 10.0 Å apart. There, at one mean-value k-point, away from Γ, VASP relaxed ten defect structures with PBEsol, and then, with r²SCAN, the best at each charge that the defect held. A relaxation stops, often at its first step in the second functional, once it is predicted to gain under 4 meV more in the first or 8 meV in the second, and that gain is counted. One that runs out of steps may have up to 50 meV left. The size correction (after Kumagai and Oba) uses a static permittivity of 7.9 to 15.1 by axis.", "Only its likeliest places were calculated, so a lower one may have been missed. Only the nearest neighbours are listed, so longer bonds may be left out.", "The remaining notes are on the crystal's structure and ground state.", "The gap in r²SCAN is typically 20 to 30% too narrow, by our tests."], "caution": "Some of these results are doubtful; see the notes after them.", "values": {"host_band_gap_eV": 2.08, "stable_charges": [1, 0], "transition_levels": [{"charges": "+1/0", "above_valence_band_eV": 2.05, "below_conduction_band_eV": 0.03, "kind": "shallow donor"}], "formation_energy_with_fermi_level_at_valence_band_top_eV": {"+1": -0.88, "0": 1.17}, "formation_energy_with_fermi_level_in_mid_gap_eV": 0.16, "growth_for_these_energies": {"favours_the_defect": "most", "chemical_potentials_from_elements_at_0_K_eV": {"H": -1.17}, "in_equilibrium_with": ["solid Tl₂O from the Materials Project", "solid KOH·H₂O from the Materials Project", "solid KOH from the Materials Project"]}}, "structure": {"cell": {"a": 3.449, "c": 18.302}, "sites": [["K", "3a", 0, 0, 0], ["Tl", "3b", 0, 0, 0.5], ["O", "6c", 0, 0, 0.232]], "relaxed_in": "r²SCAN", "starting_structure": "a calculated one from the Materials Project"}, "ground_state": {"method": "r²SCAN", "program": "our DFT code", "energy_above_hull_meV_per_atom": 0, "magnetic_order": "none"}, "notes_on_the_results": {"notes": ["Aligned by the mean electrostatic potential, HSE06's valence-band top lies 0.64 eV below r²SCAN's, and its conduction-band bottom 0.15 eV above r²SCAN's, whose gap is 1.29 eV with the supercell's settings. These values leave out spin–orbit coupling, which narrows the ground state's gap by 0.05 eV. Unless it is said below, a deep level stays put while those edges move, so its depth changes by that edge's shift.", "The level (+1/0) is shallow: no deeper state of its electron was found by a search that began in PBEsol, and a hydrogen-like model with a calculated band mass of 0.32 free-electron masses binds it by roughly 0.03 eV.", "At a charge of +1, it has 1 O at 0.97 Å.", "From H₂ gas at 1000 K and 1 bar, whatever else that would form, H⁺ costs −1.34 eV with the Fermi level at the valence-band top.", "With the Fermi level at the valence-band top, the formation energy is 5.71 eV at a charge of −1. By these runs that charge is never stable, and in a larger cell the defect may not keep it.", "H₂ and O₂ are taken as no richer than at 1000 K and 1 bar, and all else is at 0 K. Steam and hydrogen's other gaseous compounds are counted only as solids at 0 K, so in a crystal that hydrogen reduces easily the true formation energy is higher. With the Fermi level less than 0.88 eV above the valence-band top its energy is below zero, so it would form until it had pushed the Fermi level back."]}, "run_times": {"this_property": ["Our DFT code, r²SCAN single point (4 atoms, 196 k-points): 5 s on 4 vCPUs (AMD EPYC).", "Our DFT code, HSE06 single point (4 atoms, 256 k-points): 10 s on 16 vCPUs (AMD EPYC).", "Our DFT code, r²SCAN single point with band energies (4 atoms, 432 k-points, bands at 4 k-points): 5 s on 4 vCPUs (AMD EPYC).", "Our DFT code, r²SCAN DFPT Γ-point phonons, permittivity and Born charges with their ground state (4 atoms, 432 k-points, further k-points of its own for the field's response): 13 s on 16 vCPUs (AMD EPYC).", "pydefect, finite-size charge corrections, 14 runs: 2 s each on 4 vCPUs (Intel Xeon), summing to 28 s.", "Its runs, timed or not, include those on the perfect crystal, and any on an element, but not those behind its hull of competing phases."]}}